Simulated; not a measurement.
{"title": "Selective deposition: binding and first reactions of Zr(NMe₂)₄ [tetrakis(dimethylamido)zirconium] on bare Cu(111)", "notation": "A star marks what is bound to the surface. NMe₂ is dimethylamido.", "series": [{"series": "Selective deposition: Zr(NMe₂)₄ [tetrakis(dimethylamido)zirconium] on each surface", "what_changes": "the surface"}, {"series": "Selective deposition: each precursor on bare Cu(111)", "what_changes": "the precursor"}], "method": {"slab": "The slab was cut from the bulk crystal, with 4 atomic layers. The lowest 2 are held at the bulk's places. For this record DFT relaxed all but the 32 held atoms of the slab's 64 (Cu₆₄), in a periodic cell of 10.07 by 10.07 Å at 120° (0.88 nm²) that is 27.5 Å high.", "dft": "Plane-wave PAW DFT, with a cutoff of 510 eV (around which the plane waves fade out), a 4×4 mesh of k-points shifted from Γ by 0.5 and 0.5 of a step, Gaussian smearing of 0.2 eV and a dipole correction. Each gas is one molecule in a box, at the same cutoff. Structures were converged on r²SCAN+rVV10's own forces, to 0.03 eV/Å unless a doubt says otherwise, by our optimiser, in which a learned potential only chooses the next point. Each energy is then a single point with a search for lower electronic states, magnetic ones included. The values in optB88-vdW, rev-vdW-DF2 and RPBE are such single points on r²SCAN+rVV10's structures, and not those methods' own minima or saddles. RPBE has no dispersion term, so can put a state that dispersion binds, as it does a large adsorbed molecule, far too high.", "search_for_poses": "Poses of the whole molecule were proposed by the learned potential PET-MAD-S 1.6.0 and another learned potential, from 240 starts and by brief heating. DFT relaxed 6 of the lowest. The bound state is the lowest that stayed whole, of those and of the reactions' own starts, and a lower one may exist.", "search_for_reactions": "The sorts of reaction were chosen by rule, from the molecule's groups and the face's sites. Each was searched with the potential PET-MAD (PET-MAD-S 1.6, learned from r²SCAN without spin), with D3(BJ) added, from many docked starts at a few sites of each kind and from the lowest poses, by climbing from half-made bonds and by driving them. DFT followed the likeliest paths of the likeliest sorts, going by their tops and by how firmly their products are held. A product is its own path's, and a lower one may lie at another site. A saddle has a negative curvature in DFT, and was followed down on both sides. No barrier was searched for between the gas, the bound state and a path's own start. A lower path, or another reaction altogether, may exist.", "warnings": "The optimiser's points go through the program's interface for dynamics, which can warn of a trajectory's energy whenever the search jumps to an unrelated structure. A real change of electronic state at a given structure shows against its single point, and is then listed as a doubt.", "states": "All of these are r²SCAN+rVV10's, unless a key names another method. An atom's number is its place in the cell, and a bonded neighbour is any atom within about 1.3 times the sum of the covalent radii, which at a saddle can be a mere contact. Energies count from the surface before the step, with any arriving gas far away. An imaginary wavenumber is from DFT's curvature along a direction that the optimiser's model gave, so its size is a lower limit. Where a molecule has no bound empty level, its LUMO is a state of its box. A d band's centre is taken from 10 eV below the Fermi level to 5 eV above. The dipole is the whole cell's, and is positive where its positive end is on top. Lists of vibrations hold the other atoms still, and so can give a smaller imaginary one. Positions are those of the molecule and the atoms that hold it, with the vacuum along +z."}, "known_errors": ["This method's transition states missed our check against measurements: r²SCAN+rVV10 put 18 of 19, mostly of small molecules on silicon and metals, lower against the gas than experiments do, and was off by 0.38 eV on average (76% of their mean size, or 3.7 decades in a rate at 250 °C), and rev-vdW-DF2 by 0.30 eV (59%). A second check judged r²SCAN+rVV10's mean errors by pass marks that we fixed beforehand. Its measurements are mostly of small molecules, and its desorptions mostly of weakly bound ones, near 200 K. The 55 free-energy barriers to desorption from metals were 22% off, mostly too high, which passes, but is no better than guessing one value for all (rev-vdW-DF2 was 30% off, mostly too low, and misses). Without Au and Ag r²SCAN+rVV10's error is 32%, which would miss. The 31 on bare oxides and graphite were 18% off, which passes (rev-vdW-DF2 was 29% off, and misses). The 20 prefactors of desorption were 1.5 decades off, mostly too high, which only just passes, but is no better than guessing one value for all. The 16 free-energy barriers to a first reaction on metals were 26% off, mostly too low, which misses (rev-vdW-DF2 was 26% off, mostly too low, and misses). The 14 free-energy barriers to a layer's decomposition on metals were 51% off, mostly too high, which misses, and is no better than guessing one value for all (rev-vdW-DF2 was 50% off, and misses). The worst was four times too high, in a perfect layer that left its fragments no free site, and 3 more layers gave no value. The 10 chances that a precursor reacts at a collision were 4.2 decades off, too high in 8, which misses, and is no better than guessing one value for all (rev-vdW-DF2 was 4.0 decades off, too high in 8, and misses). About half of those references are our estimates from the dose that saturates a face, whereas the calculation is for its best site. The 12 chances that H₂ or CH₄ reacts at a collision with a metal were 1.6 decades off, too high in 12, which passes (rev-vdW-DF2 was 1.0 decades off, too high in 10, and passes). The 43 full layers' densities were 27% off, which misses. On metals the outcome was right for 42 of 43 molecules that react on heating, and 18 of 27 that leave whole, which misses. Another 5 of its slowest cases hadn't ended. No rate was checked for a precursor of Mo, Ru or Hf, on a native oxide, or for any precursor on a layer.", "In r²SCAN+rVV10, 39 bound states moved by 0.02 eV on average (1% of the binding), and by 0.2 eV at most. The tops of 34 fastest reactions moved by 0.11 eV (11% of the barrier): four were lower by 0.1 to 0.5 eV, and three were higher, the worst by 0.8 and 1.2 eV. Once a slower reaction's top fell by 0.5 eV, which made it the fastest. Both searches share their potentials and their rules for sites, so they can miss the same path.", "Outside the rates, energies are electronic ones, extrapolated to no smearing, with no zero-point, thermal or entropy terms and no spin–orbit coupling. They hold for this slab and coverage, and the slab's size wasn't varied for this case.", "The face is one ideal slab, without steps, defects or impurities other than any that its description names, and it carries one such molecule in each cell.", "These are calculated steps on ideal slabs, and no forecast of whether or where a film grows, even where the methods agree. A rule that we built on such steps called 22 of 50 published cases of selective deposition rightly (44%), where always saying “no selectivity” gets 25."], "doubts": ["Some of these results are doubtful; see the notes after them."], "binding": {"value": {"quantity": "adsorption energy, which is negative where it binds. With its sign turned it's the barrier to desorption, if none lies in the way of adsorption", "eV": {"r²SCAN+rVV10": -2.07, "optB88-vdW": -1.67, "rev-vdW-DF2": -1.43, "RPBE": 1.54}, "agreement": "The slab's 3 methods with dispersion agree on the sign, and span 0.64 eV, or 31% of r²SCAN+rVV10's value. RPBE, without dispersion, has the opposite sign to r²SCAN+rVV10."}, "relaxed_poses_above_the_lowest_in_r²SCAN+rVV10_eV": "0.00, 0.00, 0.03, 0.08, 0.08, 0.14. These are the relaxations' own energies, before any search for a lower magnetic state.", "held_by": "2 bonds between its N and the face's Cu and 4 bonds between its Zr and the face's Cu", "shortest_distances_Å": {"its N to the face's Cu": 2.04, "its Zr to the face's Cu": 2.91}, "its_most_stretched_bond": "Zr–N, by 12%", "states": {"the surface alone": {"bonded_neighbours_Å": {"Cu52": "9 Cu at 2.50 to 2.52", "Cu62": "9 Cu at 2.50 to 2.52"}, "bader_charges_e": {"Cu52": -0.03, "Cu62": -0.03}, "work_function_eV": 4.93, "d_band_centres_from_the_fermi_level_eV": {"Cu52": -2.64, "Cu62": -2.64}, "dipole_e_Å": 0.0}, "the free molecule": {"bonded_neighbours_Å": {"Zr65": "N94 2.06, N76 2.06, N67 2.06, N85 2.06", "N76": "C75 1.44, C77 1.45, Zr65 2.06", "N85": "C84 1.44, C86 1.45, Zr65 2.06"}, "bader_charges_e": {"Zr65": 2.36, "N76": -1.26, "N85": -1.26}, "homo_lumo_gap_eV": {"r²SCAN+rVV10": 4.13}}, "the bound molecule": {"bonded_neighbours_Å": {"Cu52": "N76 2.04, 9 Cu at 2.52 to 2.69, Zr65 3.15", "Cu62": "N85 2.04, 9 Cu at 2.52 to 2.69, Zr65 3.15", "Zr65": "N94 2.05, N67 2.05, N85 2.31, N76 2.31, Cu63 2.91, Cu51 2.91, Cu52 3.15, Cu62 3.15", "N76": "C75 1.46, C77 1.46, Cu52 2.04, Zr65 2.31", "N85": "C84 1.46, C86 1.46, Cu62 2.04, Zr65 2.31"}, "bader_charges_e": {"Cu52": 0.17, "Cu62": 0.17, "Zr65": 2.3, "N76": -1.18, "N85": -1.18, "sum over the atoms from the gas": 0.05}, "work_function_eV": 3.37, "dipole_e_Å": 0.76}}, "vibrations": {"method": "r²SCAN+rVV10, harmonic, with imaginary wavenumbers written as negative", "moving_atoms": "C8H24N4Zr", "zero_point_energy_less_the_reactants_eV": 0.06, "wavenumbers_per_cm": [3060, 3056, 3055, 3051, 3041, 3039, 3023, 3020, 2980, 2978, 2962, 2961, 2958, 2956, 2944, 2940, 2933, 2930, 2916, 2913, 2888, 2884, 2874, 2869, 1506, 1504, 1485, 1483, 1478, 1477, 1471, 1468, 1467, 1461, 1459, 1457, 1448, 1448, 1447, 1443, 1439, 1436, 1434, 1429, 1420, 1417, 1411, 1407, 1264, 1263, 1224, 1221, 1154, 1147, 1139, 1138, 1138, 1136, 1127, 1124, 1094, 1093, 1090, 1088, 1071, 1070, 1042, 1041, 958, 944, 918, 910, 534, 531, 484, 478, 411, 400, 373, 346, 331, 329, 317, 312, 294, 291, 282, 276, 249, 244, 238, 225, 223, 215, 210, 208, 189, 182, 168, 155, 123, 116, 107, 94, 92, 74, 70, 54, 44, 38, 26]}, "positions_Å": "Cu52 1.25 21.05 12.41; Cu62 1.25 16.75 12.40; Zr65 1.25 18.90 14.71; C66 4.30 18.64 15.58; N67 2.92 18.95 15.88; C68 2.80 19.51 17.21; H69 4.94 19.54 15.65; H70 4.71 17.89 16.28; H71 4.41 18.25 14.57; H72 3.02 18.77 17.99; H73 1.79 19.90 17.39; H74 3.50 20.35 17.35; C75 0.07 21.92 14.95; N76 1.23 21.20 14.44; C77 2.42 21.90 14.94; H78 0.08 22.98 14.65; H79 -0.86 21.48 14.58; H80 0.04 21.88 16.05; H81 3.34 21.40 14.62; H82 2.41 21.96 16.03; H83 2.45 22.94 14.56; C84 2.44 15.89 14.95; N85 1.27 16.61 14.44; C86 0.09 15.89 14.93; H87 3.37 16.33 14.57; H88 2.43 14.83 14.64; H89 2.47 15.92 16.05; H90 -0.83 16.39 14.63; H91 0.06 14.85 14.54; H92 0.10 15.82 16.03; C93 -0.31 18.27 17.19; N94 -0.44 18.85 15.87; C95 -1.82 19.18 15.58; H96 0.69 17.87 17.36; H97 -0.53 19.00 17.98; H98 -1.02 17.43 17.32; H99 -1.93 19.59 14.57; H100 -2.46 18.28 15.63; H101 -2.21 19.92 16.30"}, "reactions": [{"sort": "scission of one of its C–H bonds", "equation": "Zr(NMe₂)₄ → C₈H₂₃N₄Zr* + H*, by C–H scission", "reacting_bonds": {"where_the_path's_search_began": "at a C bonded to three H and one N, over one Cu atom", "bonds_to_break": ["C66–H69"], "pairs_that_the_search_drew_together": ["H69–Cu60", "C66–Cu60"]}, "outcome": "One saddle was found on the path. The product has a lower form, which a learned potential found and DFT relaxed, and the way to it wasn't calculated. The reaction energy is that form's.", "doubts": ["Some of these results are doubtful; see the notes after them."], "values": [{"quantity": "barrier, from the bound molecule to the highest saddle", "eV": {"r²SCAN+rVV10": 0.86, "optB88-vdW": 0.82, "rev-vdW-DF2": 0.75, "RPBE": 0.56}, "agreement": "The slab's 3 methods with dispersion span 0.11 eV, or 13% of r²SCAN+rVV10's value."}, {"quantity": "energy of the highest saddle, from the reactants apart", "eV": {"r²SCAN+rVV10": -1.21, "optB88-vdW": -0.86, "rev-vdW-DF2": -0.68, "RPBE": 2.1}, "agreement": "The slab's 3 methods with dispersion agree on the sign, and span 0.53 eV, or 44% of r²SCAN+rVV10's value. RPBE, without dispersion, has the opposite sign to r²SCAN+rVV10."}, {"quantity": "reaction energy with all the products on the surface, from the reactants apart", "eV": {"r²SCAN+rVV10": -1.49, "optB88-vdW": -1.11, "rev-vdW-DF2": -0.93, "RPBE": 1.88}, "agreement": "The slab's 3 methods with dispersion agree on the sign, and span 0.56 eV, or 38% of r²SCAN+rVV10's value. RPBE, without dispersion, has the opposite sign to r²SCAN+rVV10."}], "states": [{"state": "the path's start", "is": "a minimum", "energy_eV": -2.04, "lengths_Å": {"C66–H69": 1.1, "H69–Cu60": 2.54, "C66–Cu60": 3.03}, "bonded_neighbours_Å": {"Cu60": "9 Cu at 2.46 to 2.54", "C66": "H71 1.09, H70 1.10, H69 1.10, N67 1.46", "H69": "C66 1.10"}, "bader_charges_e": {"Cu60": -0.01, "C66": 0.34, "H69": 0.0, "sum over the atoms from the gas": 0.05}, "work_function_eV": 3.32, "dipole_e_Å": 0.79, "other_bonds_since_the_reactants": "Cu50–Zr65, Cu54–Zr65, Cu54–N85, Cu55–Zr65 and Cu55–N67 formed"}, {"state": "the saddle", "is": "a saddle", "energy_eV": -1.21, "lengths_Å": {"C66–H69": 1.68, "H69–Cu60": 1.77, "C66–Cu60": 2.8}, "imaginary_wavenumber_per_cm": 754, "bonded_neighbours_Å": {"Cu60": "H69 1.77, 9 Cu at 2.49 to 2.55", "C66": "H71 1.09, H70 1.09, N67 1.33", "H69": "Cu60 1.77"}, "bader_charges_e": {"Cu60": 0.06, "C66": 0.57, "H69": -0.22, "sum over the atoms from the gas": 0.11}, "work_function_eV": 3.2, "dipole_e_Å": 0.85, "other_bonds_since_the_reactants": "Cu50–Zr65, Cu54–Zr65, Cu54–N85 and Cu55–Zr65 formed"}, {"state": "the path's end", "is": "a minimum", "energy_eV": -1.38, "lengths_Å": {"C66–H69": 2.44, "H69–Cu60": 1.74, "C66–Cu60": 3.05}, "bonded_neighbours_Å": {"Cu60": "H69 1.74, 9 Cu at 2.50 to 2.55", "C66": "H71 1.09, H70 1.09, N67 1.28", "H69": "Cu57 1.70, Cu60 1.74, Cu56 1.74"}, "bader_charges_e": {"Cu60": 0.06, "C66": 0.7, "H69": -0.32, "sum over the atoms from the gas": 0.2}, "work_function_eV": 2.93, "dipole_e_Å": 0.97, "other_bonds_since_the_reactants": "Cu50–Zr65, Cu54–Zr65, Cu54–N85, Cu55–Zr65, Cu56–H69 and Cu57–H69 formed"}, {"state": "the settled product", "bonded_neighbours_Å": {"Cu60": "9 Cu at 2.48 to 2.53", "C66": "H71 1.09, H70 1.09, N67 1.30", "H69": "Cu56 1.72, Cu57 1.73, Cu53 1.75"}, "bader_charges_e": {"Cu60": -0.05, "C66": 0.59, "H69": -0.32}, "work_function_eV": 3.08, "dipole_e_Å": 0.9}], "vibrations_at_its_top": {"method": "r²SCAN+rVV10, harmonic, with imaginary wavenumbers written as negative", "moving_atoms": "C8H24N4Zr", "zero_point_energy_less_the_reactants_eV": -0.14, "wavenumbers_per_cm": [3130, 3115, 3088, 3083, 3072, 3061, 3054, 3033, 3018, 3014, 2974, 2968, 2956, 2946, 2944, 2941, 2918, 2915, 2912, 2911, 2908, 2875, 2860, 1515, 1502, 1492, 1485, 1480, 1480, 1475, 1471, 1470, 1465, 1460, 1459, 1448, 1447, 1442, 1438, 1431, 1430, 1421, 1420, 1413, 1404, 1368, 1261, 1256, 1245, 1229, 1159, 1156, 1146, 1142, 1138, 1129, 1128, 1120, 1100, 1092, 1084, 1079, 1067, 1065, 1047, 1035, 970, 957, 950, 908, 756, 622, 539, 537, 520, 497, 425, 359, 353, 336, 325, 317, 308, 296, 284, 259, 256, 245, 234, 221, 215, 206, 193, 188, 178, 170, 167, 147, 125, 119, 113, 105, 88, 79, 70, 55, 47, 42, 33, 30, -761]}, "positions_Å": {"the saddle": "Cu50 3.75 -0.72 12.18; Cu54 6.30 -0.71 12.43; Cu55 5.01 1.43 12.13; Cu60 6.28 3.65 12.14; Zr65 4.74 0.34 14.94; C66 5.45 3.52 14.82; N67 4.61 2.54 15.13; C68 3.32 2.99 15.65; H69 5.09 4.19 13.33; H70 5.33 4.50 15.28; H71 6.47 3.25 14.56; H72 3.44 3.89 16.26; H73 2.89 2.21 16.28; H74 2.63 3.21 14.83; C75 3.05 -2.22 15.35; N76 3.05 -0.79 15.13; C77 1.72 -0.24 15.26; H78 2.46 -2.73 14.56; H79 4.05 -2.64 15.32; H80 2.59 -2.47 16.32; H81 1.68 0.81 14.97; H82 1.34 -0.35 16.29; H83 1.02 -0.77 14.58; C84 7.70 0.08 15.00; N85 6.58 -0.73 14.53; C86 6.74 -2.08 15.08; H87 7.58 1.14 14.72; H88 8.65 -0.24 14.54; H89 7.80 0.01 16.09; H90 5.98 -2.75 14.67; H91 7.71 -2.49 14.79; H92 6.67 -2.06 16.18; C93 5.98 1.34 17.63; N94 5.06 0.40 17.01; C95 4.33 -0.30 18.04; H96 6.56 1.89 16.88; H97 5.43 2.08 18.23; H98 6.69 0.83 18.30; H99 3.61 -0.99 17.60; H100 5.01 -0.88 18.69; H101 3.78 0.39 18.69", "the settled product": "Cu49 10.04 5.82 12.18; Cu50 8.80 7.98 12.12; Cu53 2.51 5.79 12.17; Cu54 6.29 -0.71 12.43; Cu56 3.77 3.64 12.17; Cu57 5.03 5.81 12.19; Cu60 6.30 3.64 12.11; Zr65 9.60 7.39 14.88; C66 7.83 10.05 14.72; N67 7.80 8.78 15.00; C68 6.52 8.23 15.43; H69 3.78 5.07 13.13; H70 6.97 10.69 14.93; H71 8.77 10.53 14.46; H72 5.81 9.02 15.67; H73 6.68 7.60 16.31; H74 6.09 7.62 14.62; C75 10.38 4.31 15.38; N76 9.42 5.38 15.17; C77 8.07 4.91 15.37; H78 10.29 3.90 16.40; H79 10.19 3.49 14.66; H80 11.40 4.65 15.22; H81 7.34 5.69 15.12; H82 7.90 4.60 16.41; H83 7.84 4.07 14.70; C84 11.78 9.57 15.03; N85 11.55 8.21 14.55; C86 12.59 7.35 15.12; H87 10.98 10.24 14.69; H88 12.72 9.97 14.62; H89 11.84 9.59 16.12; H90 12.47 6.32 14.79; H91 13.59 7.67 14.77; H92 12.58 7.39 16.22; C93 9.51 9.08 17.53; N94 9.62 7.76 16.95; C95 9.59 6.77 18.01; H96 9.56 9.87 16.77; H97 8.55 9.21 18.06; H98 10.31 9.27 18.26; H99 9.69 5.77 17.60; H100 10.41 6.94 18.73; H101 8.65 6.82 18.58"}, "notes_on_the_results": {"doubts": ["In the saddle the molecule comes within 2.5 Å of its periodic image, so the values are those of a crowded layer."]}}, {"sort": "scission of its Zr–NMe₂ bond", "equation": "Zr(NMe₂)₄ → Zr(NMe₂)₃* + NMe₂*", "reacting_bonds": {"where_the_path's_search_began": "with the molecule's Zr brought to a Cu atom bonded to nine Cu, and its N to a Cu atom bonded to nine Cu", "bonds_to_break": ["Zr65–N67"], "pairs_that_the_search_drew_together": ["Zr65–Cu60", "N67–Cu59"]}, "outcome": "One saddle was found on the path. The product has a lower form, which a learned potential found and DFT relaxed, and the way to it wasn't calculated. The reaction energy is that form's.", "doubts": ["Some of these results are doubtful; see the notes after them."], "values": [{"quantity": "barrier, from the bound molecule to the highest saddle", "eV": {"r²SCAN+rVV10": 0.57, "optB88-vdW": 0.59, "rev-vdW-DF2": 0.57, "RPBE": 0.6}, "agreement": "The slab's 3 methods with dispersion span 0.02 eV, or 4% of r²SCAN+rVV10's value."}, {"quantity": "energy of the highest saddle, from the reactants apart", "eV": {"r²SCAN+rVV10": -1.5, "optB88-vdW": -1.08, "rev-vdW-DF2": -0.86, "RPBE": 2.14}, "agreement": "The slab's 3 methods with dispersion agree on the sign, and span 0.64 eV, or 43% of r²SCAN+rVV10's value. RPBE, without dispersion, has the opposite sign to r²SCAN+rVV10."}, {"quantity": "reaction energy with all the products on the surface, from the reactants apart", "eV": {"r²SCAN+rVV10": -1.8, "optB88-vdW": -1.48, "rev-vdW-DF2": -1.24, "RPBE": 1.49}, "agreement": "The slab's 3 methods with dispersion agree on the sign, and span 0.56 eV, or 31% of r²SCAN+rVV10's value. RPBE, without dispersion, has the opposite sign to r²SCAN+rVV10."}], "states": [{"state": "the saddle", "is": "a saddle", "energy_eV": -1.5, "lengths_Å": {"Zr65–N67": 3.08, "Zr65–Cu60": 2.89, "N67–Cu59": 1.99}, "imaginary_wavenumber_per_cm": 156, "bonded_neighbours_Å": {"Cu59": "N67 1.99, 9 Cu at 2.49 to 2.70, Zr65 3.04", "Cu60": "9 Cu at 2.46 to 2.56, Zr65 2.89", "Zr65": "N85 2.04, N76 2.06, N94 2.18, Cu55 2.78, Cu60 2.89, Cu59 3.04, Cu56 3.12", "N67": "C68 1.46, C66 1.46, Cu59 1.99"}, "bader_charges_e": {"Cu59": 0.14, "Cu60": -0.18, "Zr65": 2.22, "N67": -1.14, "sum over the atoms from the gas": 0.03}, "work_function_eV": 3.22, "dipole_e_Å": 0.83, "other_bonds_since_the_reactants": "Cu55–Zr65, Cu56–Zr65 and Cu56–N94 formed"}, {"state": "the settled product", "bonded_neighbours_Å": {"Cu59": "N67 2.01, 9 Cu at 2.52 to 2.61", "Cu60": "9 Cu at 2.48 to 2.53", "Zr65": "N85 2.04, N94 2.04, N76 2.04, Cu56 2.72, Cu51 3.32", "N67": "C68 1.46, C66 1.46, Cu59 2.01, Cu58 2.02"}, "bader_charges_e": {"Cu59": 0.18, "Cu60": -0.02, "Zr65": 2.21, "N67": -1.1}, "work_function_eV": 3.44, "dipole_e_Å": 0.74}], "notes_on_the_results": {"doubts": ["In the saddle the molecule comes within 2.2 Å of its periodic image, so the values are those of a crowded layer."]}}], "rates": {"about": "Rates are by transition-state theory, from each named method's energies on r²SCAN+rVV10's structures, with a value for each temperature. The spread is the range of the methods' logarithms. rev-vdW-DF2 and optB88-vdW are close kin, so their agreement shows little. Gases are ideal, with their translation, rigid rotation, symmetry number and spin. Calculated vibrations are r²SCAN+rVV10's harmonic ones, of the whole molecule and of the surface's light atoms that it engages. A small imaginary one counts as real, and any under 50 cm⁻¹ is raised to that. Estimated vibrations come from a rule of ours, which turns a gas's rigid motions into soft vibrations and is fitted to calculated ones, so their prefactors are only typical ones. On 919 calculated states, most of them outside that fit, it misses the free energy's thermal part by 12% on average (about 13-fold in a rate at 280 °C), and by far more with bulky ligands, so it's shifted to match a like calculated state where there is one. Every site is taken to cover 0.2 nm², to match the calculated one, to ignore its neighbours and to trap each molecule that strikes it while it's empty. Desorption follows from that by detailed balance. “At once” marks a constant over kT/h, about 10¹³ s⁻¹, where this theory fails and no spread is given. A reaction's rate is how fast an unreacted site is converted for good, if that were its only reaction. A product can fall back until its by-product leaves, or until a further step uses it up, which is assumed to take a second. Only the time that a site spends unreacted is counted, so a rate can exceed that step's. An H atom that splits off an arriving molecule on a metal is assumed not to return. The rate includes the wait for a molecule, so it can't exceed the collisions, and methods that all reach that limit may still differ on the barrier. Tunnelling, other conformers and a weakly bound molecule's free gliding are left out, so the spread isn't the whole error. These are single steps on an ideal face, and not rates of growth.", "celsius": [150, 250, 350, 450], "gas_pressure_Pa": 10, "log10_collisions_with_a_site_per_second": [4.2, 4.1, 4.1, 4.1], "the_whole_molecule": {"vibrations": "calculated", "entropy_of_adsorption_J_per_mol_K_at_250_C_and_1_bar": -280, "desorption": {"log10_prefactor_per_second_at_250_C": 22.5, "arrhenius_activation_energy_eV_at_250_C": {"r²SCAN+rVV10": 2.0, "rev-vdW-DF2": 1.36, "optB88-vdW": 1.6}, "log10_rate_constant_per_second": {"r²SCAN+rVV10": [-1.3, 3.3, 6.3, 8.5], "rev-vdW-DF2": [6.3, 9.4, 11.5, 13.0], "optB88-vdW": [3.4, 7.1, 9.6, 11.3], "spread": [7.6, 6.1, 5.2, 4.5]}}, "log10_share_of_sites_taken_if_it_did_not_react": {"r²SCAN+rVV10": [0.0, -0.1, -2.2, -4.5], "rev-vdW-DF2": [-2.1, -5.3, -7.4, -8.9], "optB88-vdW": [-0.1, -3.0, -5.5, -7.2], "spread": [2.1, 5.2, 5.2, 4.4]}}, "reactions": [{"equation": "Zr(NMe₂)₄ → C₈H₂₃N₄Zr* + H*, by C–H scission", "note": "By r²SCAN+rVV10 at 150 °C its H could return within a second, so its rate holds only if that H is carried off.", "vibrations": "calculated and estimated", "over_its_transition_state_from_the_bound_molecule": {"log10_prefactor_per_second_at_250_C": 14.3, "arrhenius_activation_energy_eV_at_250_C": {"r²SCAN+rVV10": 0.72, "rev-vdW-DF2": 0.61, "optB88-vdW": 0.68}, "log10_rate_constant_per_second": {"r²SCAN+rVV10": [5.7, 7.3, 8.4, 9.3], "rev-vdW-DF2": [7.0, 8.3, 9.3, 10.0], "optB88-vdW": [6.2, 7.7, 8.8, 9.6], "spread": [1.3, 1.0, 0.9, 0.7]}}, "log10_reverse_rate_constant_per_second": {"r²SCAN+rVV10": [11.0, 11.4, 11.6, 11.8], "rev-vdW-DF2": [11.3, 11.6, 11.9, 12.0], "optB88-vdW": [11.2, 11.5, 11.8, 12.0], "spread": [0.3, 0.2, 0.3, 0.2]}, "log10_chance_that_a_colliding_molecule_reacts_before_it_leaves": {"r²SCAN+rVV10": [0.0, 0.0, 0.0, -0.1], "rev-vdW-DF2": [-0.1, -1.1, -2.2, -3.0], "optB88-vdW": [0.0, -0.1, -0.9, -1.8], "spread": [0.1, 1.1, 2.2, 2.9]}, "log10_rate_per_site_per_second_if_it_were_the_only_reaction": {"r²SCAN+rVV10": [4.2, 4.1, 4.1, 4.0], "rev-vdW-DF2": [4.1, 3.0, 1.9, 1.1], "optB88-vdW": [4.2, 4.1, 3.3, 2.3], "spread": [0.1, 1.1, 2.2, 2.9]}}, {"equation": "Zr(NMe₂)₄ → Zr(NMe₂)₃* + NMe₂*", "note": "By r²SCAN+rVV10 at 150 °C its product mostly falls back, so its rate rests on the assumed further step, and would be higher if that is quicker, as when its parts move apart on the metal or one of them desorbs.", "vibrations": "calculated", "over_its_transition_state_from_the_bound_molecule": {"log10_prefactor_per_second_at_250_C": 12.7, "log10_rate_constant_per_second": {"r²SCAN+rVV10": [5.8, 7.1, 8.0, 8.7], "rev-vdW-DF2": [5.8, 7.1, 8.0, 8.7], "optB88-vdW": [5.5, 6.9, 7.8, 8.5], "spread": [0.3, 0.2, 0.2, 0.2]}}, "log10_rate_per_site_per_second_if_it_were_the_only_reaction": {"r²SCAN+rVV10": [-2.1, -1.5, -3.3, -5.2], "rev-vdW-DF2": [-3.3, -6.0, -7.8, -9.1], "optB88-vdW": [-1.3, -3.7, -5.9, -7.4], "spread": [2.0, 4.5, 4.5, 3.9]}}]}, "notes_on_the_results": {"doubts": ["The bound molecule comes within 2.7 Å of its periodic image, so its energy includes that contact."]}, "run_times": ["placing of the adsorbate's starts, by geometry alone: 8 s on 4 vCPUs (Intel Xeon).", "relaxations with a learned potential, and not DFT, 2 runs (101 atoms): 2 to 29 s each on one shared H100.", "anneals by molecular dynamics, and relaxations with a learned potential, and not DFT, 3 runs (101 atoms): 16 to 51 s each on one shared H100.", "search for poses with the learned potential PET-MAD-S 1.6.0 and D3 (101 atoms): 1,556 s on 16 vCPUs (AMD EPYC).", "r²SCAN+rVV10 relaxation, with the learned potential PET-MAD choosing the steps, 9 runs (64 to 101 atoms): 88 to 991 s each on 16 vCPUs (AMD EPYC, Intel Xeon).", "r²SCAN+rVV10 single point, with a search for lower electronic states, 10 runs (64 to 101 atoms): 512 to 2,747 s each on 16 vCPUs (AMD EPYC, Intel Xeon).", "r²SCAN+rVV10 relaxation of a molecule in the DFT code, with the learned potential PET-MAD choosing the steps (37 atoms): 55 s on 16 vCPUs (AMD EPYC).", "r²SCAN+rVV10 single point of a molecule in the DFT code, with a search for lower electronic states (37 atoms): 38 s on 16 vCPUs (AMD EPYC).", "search for the step's paths with the learned potential PET-MAD and D3(BJ), 2 runs (101 atoms): 2,717 to 3,045 s each on 32 vCPUs (AMD EPYC).", "r²SCAN+rVV10 search for saddles and their ends in the DFT code, with the learned potential PET-MAD choosing the steps, 2 runs (101 atoms): 1,765 to 4,707 s each on 32 vCPUs (AMD EPYC, Intel Xeon).", "rev-vdW-DF2 single point, with a search for lower electronic states, 4 runs (64 to 101 atoms): 217 to 650 s each on 16 vCPUs (AMD EPYC).", "optB88-vdW single point, with a search for lower electronic states, 4 runs (64 to 101 atoms): 224 to 806 s each on 16 vCPUs (AMD EPYC, Intel Xeon).", "RPBE single point, with a search for lower electronic states, 4 runs (64 to 101 atoms): 202 to 552 s each on 16 vCPUs (AMD EPYC, Intel Xeon).", "rev-vdW-DF2 single point of a molecule in the DFT code, with a search for lower electronic states (37 atoms): 112 s on 16 vCPUs (Intel Xeon).", "optB88-vdW single point of a molecule in the DFT code, with a search for lower electronic states (37 atoms): 22 s on 16 vCPUs (AMD EPYC).", "RPBE single point of a molecule in the DFT code, with a search for lower electronic states (37 atoms): 89 s on 16 vCPUs (Intel Xeon).", "rev-vdW-DF2 single points on 3 structures in the DFT code, with a search for lower electronic states, 2 runs (101 atoms): 1,337 to 2,287 s each on 16 vCPUs (AMD EPYC, Intel Xeon).", "optB88-vdW single points on 3 structures in the DFT code, with a search for lower electronic states, 2 runs (101 atoms): 3,237 to 4,496 s each on 16 vCPUs (Intel Xeon).", "RPBE single points on 3 structures in the DFT code, with a search for lower electronic states, 2 runs (101 atoms): 1,205 to 2,319 s each on 16 vCPUs (AMD EPYC).", "r²SCAN+rVV10 force constants by finite differences in the DFT code, 34 runs (37 to 101 atoms): 231 to 4,129 s each on 16 vCPUs (AMD EPYC, Intel Xeon)."]}